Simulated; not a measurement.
{"formula": "Sc3SeS3", "space_group": "I4_132", "property": "vacancy", "of": {"defect": "S vacancy", "charge": 0}, "method": {"name": "r²SCAN supercell, relaxed in a fixed cell", "program": "dft", "known_error": "In 25 pure metals the vacancy's energy was 0.3 eV from the measured one on average and up to 1.1 eV off; no alloy or metallic compound was checked, and of magnetic compounds only two oxides, whose O vacancies were 0.3 and 0.9 eV too high."}, "notes": ["It is in a supercell of 56 atoms that repeats every 10.6 Å.", "In the compound the chemical potential of S is at most its element's, and wherever it is lower, the vacancy costs less by as much."], "values": {"formation_energy_with_its_atom_put_in_its_element_eV": 4.61, "the_same_with_no_atom_moved_eV": 4.67, "element_as": "orthorhombic S₈ (space group Fddd)", "change_of_net_moment_muB": 0.0}, "structure": {"cell": {"a": 10.58}, "sites": [["Sc", "24g", 0.125, 0.1358, 0.3858], ["Se", "8a", 0.125, 0.125, 0.125], ["S", "24h", 0.125, 0.3694, 0.8806]], "relaxed_in": "r²SCAN", "starting_structure": "a calculated one from the Alexandria database"}, "ground_state": {"method": "r²SCAN", "program": "dft", "energy_above_hull_meV_per_atom": 48, "magnetic_order": "none"}, "notes_on_the_results": {"notes": ["Relaxing moves the nearest atoms: 4 Sc by 0.07 Å outwards.", "A learned potential (PET-OMat) gave DFT its first guess, and found no other low minimum by pushing the atoms around this vacancy.", "The remaining notes are on the crystal's structure and ground state.", "The ground state's Fermi level lies about 1.0 eV above a gap of about 1.3 eV, with 4 electrons between them for every 28 atoms."]}, "run_times": {"this_property": ["The learned potential PET-OMat, relaxations of a supercell with a vacancy (55 atoms, 1 defect position): 33 s on 16 vCPUs (AMD EPYC).", "r²SCAN relaxation in a fixed cell, 2 runs (3×3×3 k-mesh, 4 steps): 43 s (55 atoms) and 48 s (56 atoms) on 16 vCPUs (AMD EPYC).", "r²SCAN single point, 4 runs (55 atoms): from 36 s (3×3×3 k-mesh) to 99 s (128 k-points) on 16 vCPUs (AMD EPYC), summing to 5.3 min.", "r²SCAN single point, 2 runs (28 atoms): 30 s (54 k-points) and 60 s (256 k-points) on 4 vCPUs (Intel Xeon 6975P-C).", "Together these used 2.1 vCPU-hours.", "Its runs, timed or not, include those on the perfect crystal, but not any shared ones behind its element's energy."]}}